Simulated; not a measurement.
{"formula": "Ca2GeTe3", "space_group": "Immm", "property": "phonon spectrum", "method": {"name": "harmonic phonons by finite displacements in r²SCAN+rVV10", "program": "Our DFT code for the forces and phonopy 4.13 for the interpolation, with our own scripts for the force constants and sums", "known_error": "In our tests of r²SCAN, 11 of 136 crystals with a measured structure had an imaginary mode, and in 7 crystals whose lowest mode was at 20i to 73i cm⁻¹, VASP's lay within 9 cm⁻¹ of it."}, "notes": ["The force constants are from frozen waves at 5 distinct wavevectors, on a superlattice that is at least 8 Å across.", "The LO–TO splitting is from Born charges and ε∞ found by perturbation theory in our DFT code with r²SCAN.", "The optical frequencies at Γ are without the shift of the longitudinal modes.", "The zone's boundary is listed only where a wave doubles the cell.", "The dispersion's lines are in the reciprocal axes of the conventional cell, and run from Γ up to the wave that doubles the primitive cell. A point with * is interpolated, which is least sure for the lowest branches, and can make a real mode imaginary. At ζ = 0 the longitudinal modes have their shift for that direction. On a superlattice under 10 Å across, a low mode with * can be off by half or more, as one was in our test of HfVGe.", "A negative frequency is an imaginary one.", "Wavevectors q are in the reciprocal axes of the conventional cell.", "The values leave out spin–orbit coupling.", "The remaining notes are on the crystal's structure and ground state.", "The gap in r²SCAN+rVV10 is typically 20 to 30% too narrow, by our tests."], "caution": "Some of these results are doubtful; see the notes after them.", "structure": {"cell": {"a": 4.404, "b": 6.221, "c": 13.285}, "sites": [["Ca", "4i", 0, 0, 0.3322], ["Ge", "2a", 0, 0, 0], ["Te", "2d", 0.5, 0, 0.5], ["Te", "4j", 0.5, 0, 0.1579]], "relaxed_in": "r²SCAN+rVV10", "starting_structure": "a calculated one from the Alexandria database"}, "values": {"has_imaginary_modes": true, "most_imaginary_frequency_cm-1": -110, "most_imaginary_at": "Γ", "highest_frequency_cm-1": 216, "optical_frequencies_at_gamma_cm-1": [-110, -30, 66, 72, 83, 91, 95, 104, 110, 153, 165, 177, 185, 192, 198], "highest_longitudinal_frequency_at_gamma_cm-1": 215, "frequencies_at_zone_boundary_cm-1": {"q = (0, 0, 1)": [-110, -16, 44, 47, 53, 54, 74, 75, 83, 85, 95, 130, 149, 168, 189, 191, 199, 210], "q = (1/2, 0, 1/2)": [-107, 27, 51, 54, 57, 60, 74, 85, 87, 91, 98, 115, 156, 173, 184, 188, 194, 194], "q = (0, 1/2, 1/2)": [27, 55, 59, 60, 67, 85, 88, 96, 103, 106, 118, 125, 150, 167, 168, 180, 210, 211], "q = (1/2, 1/2, 0)": [44, 74, 75, 77, 82, 83, 91, 95, 96, 100, 114, 117, 154, 170, 173, 175, 196, 212]}, "dispersion_cm-1": {"(ζ, 0, 0)": {"ζ = 0": [-110, 0, 0, 0, 66, 72, 75, 91, 95, 100, 104, 110, 153, 177, 185, 192, 198, 205], "ζ = 1/4*": [-109, 35, 46, 61, 67, 68, 79, 80, 88, 92, 94, 102, 158, 174, 179, 192, 198, 202], "ζ = 1/2*": [-107, 30, 51, 57, 60, 66, 69, 85, 87, 90, 95, 114, 151, 176, 181, 191, 193, 196], "ζ = 3/4*": [-108, 45, 49, 59, 60, 66, 71, 74, 86, 87, 111, 119, 165, 168, 177, 186, 193, 197], "ζ = 1": [-110, -16, 44, 47, 53, 54, 74, 75, 83, 85, 95, 130, 149, 168, 189, 191, 199, 210]}, "(0, ζ, 0)": {"ζ = 0": [-30, 0, 0, 0, 56, 68, 72, 83, 91, 95, 104, 110, 153, 165, 177, 185, 198, 210], "ζ = 1/4*": [-15, 22, 24, 58, 76, 82, 83, 89, 90, 100, 107, 117, 153, 165, 175, 186, 203, 207], "ζ = 1/2*": [27, 39, 41, 80, 80, 85, 87, 91, 104, 108, 118, 120, 152, 166, 169, 177, 210, 212], "ζ = 3/4*": [-44, 18, 50, 51, 69, 73, 77, 84, 93, 94, 102, 121, 150, 168, 169, 183, 211, 215], "ζ = 1": [-110, -16, 44, 47, 53, 54, 74, 75, 83, 85, 95, 130, 149, 168, 189, 191, 199, 210]}, "(0, 0, ζ)": {"ζ = 0": [-110, -30, 0, 0, 0, 66, 72, 83, 91, 103, 104, 134, 153, 165, 185, 192, 198, 216], "ζ = 1/4*": [-110, -28, 13, 21, 26, 64, 73, 76, 90, 95, 111, 134, 151, 166, 185, 191, 199, 215], "ζ = 1/2*": [-110, -23, 26, 43, 50, 59, 66, 74, 74, 97, 110, 134, 148, 168, 186, 191, 199, 213], "ζ = 3/4*": [-110, -18, 36, 53, 57, 59, 63, 71, 74, 92, 103, 132, 148, 168, 188, 191, 199, 211], "ζ = 1": [-110, -16, 44, 47, 53, 54, 74, 75, 83, 85, 95, 130, 149, 168, 189, 191, 199, 210]}}, "density_of_states": {"bin_width_cm-1": 20, "percent_of_modes": [1, 3, 9, 18, 21, 11, 1, 5, 13, 9, 6], "percent_imaginary": 3.6}, "mean_frequency_cm-1": null, "zero_point_energy_meV_per_atom": null, "vibrational_entropy_J_per_K_mol_atoms": null, "isochoric_heat_capacity_J_per_K_mol_atoms": null}, "ground_state": {"method": "r²SCAN+rVV10", "program": "our DFT code", "energy_above_hull_meV_per_atom": 71, "magnetic_order": "none"}, "notes_on_the_results": {"notes": ["There are imaginary modes at 3 of the 5 wavevectors that were calculated. The lowest calculated mode is 110i cm⁻¹ at Γ. It has 68% of its kinetic energy on Ge and 32% on Te, and moves the atoms mostly along b. Ge moves furthest. So the crystal would distort at 0 K, unless zero-point motion prevents it. Heat can make such a structure stable, which harmonic phonons can't show.", "The sums over the modes don't count as values, since they need every mode to be real. With every imaginary mode, which is 3.6% of all, taken as a real one of the same size, the sums over the zone give a mean frequency of 113 cm⁻¹, a zero-point energy of 21.1 meV per atom, and at 298 K an entropy of 43.4 and a heat capacity of 24.2 J/(K·mol of atoms). The lowest gap in the spectrum runs from 134 to 148 cm⁻¹."]}, "run_times": {"this_property": ["Our DFT code, r²SCAN+rVV10 single point, 9 runs (6 atoms, 128 k-points): 19 to 37 s each on 4 vCPUs (Intel Xeon), summing to 4.6 min.", "Our DFT code, r²SCAN+rVV10 single point, 23 runs (12 atoms, 64 k-points): 7 to 35 s each on 16 vCPUs, summing to 6.5 min.", "Our DFT code, r²SCAN DFPT permittivity and Born charges with their ground state (6 atoms, 135 k-points, 540-point k-mesh for the density and further k-points of its own for the field's response): 52 s on 16 vCPUs (Intel Xeon).", "phonopy, phonon spectrum and thermal properties from given force constants (6 atoms): 2 s on 4 vCPUs (AMD EPYC).", "phonopy, phonon density of states from given force constants (6 atoms): 2 s on 4 vCPUs (AMD EPYC).", "phonopy, phonon dispersion from given force constants (6 atoms): 2 s on 4 vCPUs (AMD EPYC).", "Together these used 2.3 vCPU-hours."]}}